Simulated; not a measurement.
{"formula": "Fr2Tl3Cl5", "space_group": "C2/m", "property": "refractive index and optical absorption", "method": {"name": "r²SCAN+rVV10 by independent particles, moved to HSE06's gap, without excitons, local fields, phonons or spin–orbit coupling", "program": "dft", "known_error": "In our tests on 54 crystals with direct gaps over 1.2 eV, it missed the refractive index measured below the gap by 3% on average, while Abbe numbers were about a quarter too high, and absorption near the edge was often only half the measured."}, "notes": ["If p, d or f levels of Tl form a band edge, spin–orbit coupling mixes them, which can brighten a weak or forbidden transition, though not one that parity forbids, and can shrink the spread between polarisations.", "The onsets share the error of HSE06's gap. In our tests on ten halides of Tl or Pb, HSE06 without spin–orbit coupling missed the measured gap by 0.3 eV on average, either way.", "In our tests on five halides of Tl or Pb, HSE06's gap with the coupling was 0.4 to 1.0 eV narrower than the measured one.", "Coordinates of k are in the reciprocal axes of the conventional cell.", "The remaining notes are on the crystal's structure and ground state.", "Nearly all the compounds of Fr from which the hull is built are copies of like elements' compounds, so a missing competing phase is likelier than usual.", "Without spin–orbit coupling, the gap in r²SCAN+rVV10 of a halide of Tl or Pb is typically about 10% too narrow.", "With spin–orbit coupling a gap in r²SCAN+rVV10 is usually too narrow, so it needn't be nearer the real one than the gap without."], "caution": "Some of these results are doubtful; see the notes after them.", "values": {"refractive_index_at_long_wavelengths": 1.86, "electronic_permittivity": 3.48, "refractive_index_at_589_nm": 1.92, "refractive_index_at_589_nm_by_polarisation": {"along b": 1.89, "nearly perpendicular to the ab plane": 1.93, "at 8° from a": 1.94}, "birefringence_at_long_wavelengths": 0.047, "birefringence_at_589_nm": 0.053, "abbe_number": 22, "onset_of_direct_absorption_at_1_per_μm_eV": 3.84, "onset_above_band_gap_eV": 0.04, "onset_of_direct_absorption_at_10_per_μm_eV": 4.62, "direct_absorption_at_589_nm_per_μm": 0, "efficiency_of_an_ideal_solar_cell_0.5_μm_thick_by_direct_absorption_percent": 0.2}, "structure": {"cell": {"a": 16.85, "b": 4.539, "c": 11.945, "beta": 126.36}, "sites": [["Fr", "4i", 0.1684, 0, 0.7665], ["Tl", "2a", 0, 0, 0], ["Tl", "4i", 0.3866, 0, 0.6291], ["Cl", "2d", 0, 0.5, 0.5], ["Cl", "4i", 0.2033, 0, 0.3052], ["Cl", "4i", 0.4082, 0, 0.0826]], "relaxed_in": "r²SCAN+rVV10", "starting_structure": "a guess, made by putting other elements into another crystal's structure, with its cell estimated from like compounds, by learned potentials and a fit to DFT's volumes"}, "ground_state": {"method": "r²SCAN+rVV10", "program": "dft", "energy_above_hull_meV_per_atom": 52, "magnetic_order": "none"}, "notes_on_the_results": {"notes": ["Every transition is moved up by 0.63 eV, which makes the least direct gap 3.80 eV, as in HSE06. That is also its band gap.", "The transition across r²SCAN+rVV10's least direct gap, at the zone-boundary point k = (0.5, 0.5, 0), is weak: its Kane energy 2|p|²/m is 0.46 eV, as a mean over polarisations. The first transition at that point whose mean Kane energy is 1 eV or more lies 1.19 eV higher.", "Some polarisation reaches 1 per μm at 3.81 eV, and at 4.51 eV all of them do, a spread of 0.70 eV.", "Up to 11 eV, the mean ε₂, smoothed, has a peak of 4.8 at 6.5 eV.", "Spin–orbit coupling, which is left out, narrows the least direct gap by 0.18 eV, and may move the onsets by as much."]}, "run_times": {"this_property": ["HSE06 single point with band energies (10 atoms, 24 k-points, bands at 3 k-points): 1.7 min on 16 vCPUs (AMD EPYC).", "r²SCAN+rVV10 single point with independent-particle optics, 2 runs (10 atoms, 48 k-points): 28 s (1 k-point for the optics, 25 empty bands) and 4.5 min (63 empty bands) on 4 vCPUs (AMD EPYC).", "Together these used 47 vCPU-minutes."]}}